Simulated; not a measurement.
{"formula": "Tm(SeO3)Cl", "space_group": "Pnma", "property": "surface energy and band edges", "of": {"face": "(1 0 1)", "termination": "O (out of SeO), with Se (out of SeO) at 0.84 Å and Cl at 1.06 Å beneath it as cut"}, "method": {"name": "r²SCAN on a slab, with HSE06 for the band edges that are marked so", "program": "our DFT code", "known_error": "In our tests on ten faces, ionisation energies were on average 0.4 eV off in HSE06 and 0.8 in r²SCAN, and up to 1.1 and 1.7 too low (MgO), and seven faces' affinities 0.3 and 0.4 eV off on average, and up to 0.9 and 1.2; the surface energy is untested."}, "notes": ["The band edges are the crystal's own, and leave out the face's states in the gap.", "The cut isn't flat, but goes round some atoms.", "The cut breaks 2.6 Tm–Cl (2.72 Å) and 2.6 Tm–O (2.16 Å) bonds per nm², for the two new faces together.", "The band edges leave out the 4f levels of Tm, which may really lie in the gap and set the ionisation energy or the affinity.", "The slab is bare and stoichiometric. A learned potential (PET-OMat) chose its cut and starting positions, from which r²SCAN relaxed it, with its middle held. A reconstruction may have been missed.", "The remaining notes are on the crystal's structure and ground state.", "Tm is calculated as trivalent, with its 4f electrons held in the core, so their moment and levels are left out. Its PAW file is pslibrary's, regenerated with an added f projector that was set by agreement with VASP.", "Tm's empty 4f level may really lie below the conduction band, and narrow the gap.", "The gap in r²SCAN is usually too narrow, unless a real 4f level lies inside it."], "structure": {"cell": {"a": 7.228, "b": 6.831, "c": 8.676}, "sites": [["Tm", "4c", 0.1002, 0.25, 0.0386], ["Se", "4c", 0.2103, 0.25, 0.6335], ["Cl", "4c", 0.4317, 0.25, 0.1861], ["O", "4c", 0.2496, 0.25, 0.8234], ["O", "8d", 0.1391, 0.5715, 0.0694]], "relaxed_in": "r²SCAN", "starting_structure": "a calculated one from the Materials Project", "slab": {"atoms": 72, "thickness_A": 16.7, "surface_cell": {"a": 6.83, "b": 11.29, "gamma": 90.0}}}, "values": {"surface_energy_J_per_m2": 0.55, "ionisation_energy_eV": 8.02, "electron_affinity_eV": 3.05, "ionisation_energy_hse06_eV": 8.66, "electron_affinity_hse06_eV": 2.64, "gap_at_face_eV": 4.21, "filled_surface_states_above_valence_top_eV": 0.76, "tensile_surface_stress_averaged_over_directions_N_per_m": 0.8, "outer_atoms_move_out_from_slab_middle_A": {"O": -0.08}}, "ground_state": {"method": "r²SCAN", "program": "our DFT code", "energy_above_hull_meV_per_atom": 0, "magnetic_order_without_4f_moments": "none"}, "run_times": {"this_property": ["The learned potential PET-OMat, first guess at the structure, which DFT may not use (24 atoms): 11 s on 4 vCPUs (AMD EPYC).", "The learned potential PET-OMat, screening and relaxations of candidate slabs, 3 runs (at most 128 atoms): from 2.8 min (1 face) to 12 min (12 faces) on 16 vCPUs (AMD EPYC), summing to 18 min.", "Our DFT code, r²SCAN relaxation in a fixed cell, 6 runs (cell with vacuum): from 20 s (48 atoms, 6 k-points, 6 steps) to 64 s (72 atoms, 6 k-points, 7 steps) on 16 vCPUs, summing to 4.3 min.", "Our DFT code, r²SCAN single point, 7 runs (cell with vacuum): from 14 s (48 atoms, 4 k-points) to 31 s (72 atoms, 6 k-points) on 16 vCPUs, summing to 2.4 min.", "Our DFT code, r²SCAN single point, 5 runs: from 11 s (24 atoms, 3×3×3 k-mesh) to 31 s (48 atoms, 4 k-points, cell with vacuum) on 4 vCPUs (AMD EPYC), summing to 98 s.", "Our DFT code, r²SCAN single point with band energies, 3 runs (72 atoms, cell with vacuum): from 50 s to 64 s (both of those: 9 k-points, bands at 16 k-points) on 16 vCPUs, summing to 2.8 min.", "Our DFT code, r²SCAN single point with band energies (24 atoms, 3×3×3 k-mesh, bands at 1 k-point): 13 s on 4 vCPUs (AMD EPYC).", "Our DFT code, HSE06 single point with band energies (24 atoms, 3×3×3 k-mesh, bands at 3 k-points): 3.1 min on 16 vCPUs (AMD EPYC).", "Our DFT code, HSE06 single point, 3 runs (48 atoms, 4 k-points, cell with vacuum): 11 min to 1.9 h each on 16 vCPUs (Intel Xeon), summing to 2.5 h.", "Together these used 49 vCPU-hours.", "These runs were for 3 cuts of its faces together."]}}